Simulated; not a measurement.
{"formula": "CaThCl6", "space_group": "R-3", "property": "orbital make-up of the electronic states", "method": {"name": "r²SCAN+rVV10, with Löwdin's projections of the states", "program": "our DFT code", "known_error": "In our tests on 61 crystals, our DFT code and VASP agreed within 0.05 eV on a centre and 1 point on a share nine times in ten, but another choice of orbitals often changes a share by 10 to 60% of itself, and typically moves a centre by 0.1 eV, or by 0.3 for an early metal's d and 0.7 for a metal's p."}, "notes": ["Our DFT code projects the states on free atoms' orbitals, made orthogonal by Löwdin's method, and our own script averages over energy, so counts and shares are approximate.", "A shell's centre is the mean energy of the middle 80% of its filled states, over all its element's atoms, and its marks are the means around their 10% and 90% points. Its count includes its share of the bonds, so a formally empty shell has one too.", "Energies are from the valence-band top, and states are counted down to −12 eV, or −17 for Th 6d and Cl 3p. A shell may have gaps between its marks, so its centre is a mean and needn't be a level. Weight in a distant band can pull a mark far out, and the centre too.", "The shares of the highest filled and the lowest empty state are means over any states that are degenerate with them. Those within 0.3 eV can differ, since a flatter band nearby can outweigh that state.", "In reality the 5f states of Th are much changed by spin–orbit coupling and by correlation, which are left out, so their figures are only a rough guide.", "The rest of the states lies in shells that aren't named, such as most elements' outer s, or in no orbital, as between the atoms. Most metals' empty p shells aren't projected on, so their neighbours' counts and shares take in part of that weight.", "The empty d shell of Ca is projected on for the shares, and not for the counts.", "The d shells of Ca and Th are wide enough to take in part of the neighbours' states, so their weight in the filled states can be too high.", "The f shell of Th is empty in the free atom, so its count is mixed in from other states, and its weight in the filled states depends much on the projection.", "r²SCAN puts the empty f levels of Th too low, so their share of the lowest empty states can be too high.", "These states are calculated without spin–orbit coupling, which would split Th 5f and Th 6d.", "The remaining notes are on the crystal's structure and ground state.", "The gap of a halide in r²SCAN+rVV10 is typically 25 to 35% too narrow, by our tests.", "With spin–orbit coupling a gap in r²SCAN+rVV10 is usually too narrow, so it needn't be nearer the real one than the gap without."], "structure": {"cell": {"a": 6.576, "c": 18.757}, "sites": [["Ca", "3a", 0, 0, 0], ["Th", "3b", 0, 0, 0.5], ["Cl", "18f", 0.0038, 0.3284, 0.2496]], "relaxed_in": "r²SCAN+rVV10", "starting_structure": "a calculated one from the Alexandria database"}, "values": {"filled_shells": {"Th 6d": {"electrons_per_atom": 2.0, "centre_eV": null, "lower_mark_eV": null, "upper_mark_eV": -0.8}, "Th 5f": {"electrons_per_atom": 0.6, "centre_eV": -0.73, "lower_mark_eV": -1.4, "upper_mark_eV": -0.2}, "Cl 3p": {"electrons_per_atom": 5.5, "centre_eV": -0.97, "lower_mark_eV": -2.2, "upper_mark_eV": -0.1}}, "shares_within_0.3_eV_of_the_valence_band_top_percent": {"Cl 3p": 96, "Th 5f": 2, "Th 6d": 1, "Ca 3d": 1, "the rest": 1}, "shares_within_0.3_eV_of_the_conduction_band_bottom_percent": {"Th 5f": 94, "Cl 3p": 2, "Ca 3d": 1, "the rest": 2}, "shares_of_the_highest_filled_state_percent": {"Cl 3p": 97, "Th 5f": 1, "Th 6d": 1, "the rest": 1}, "shares_of_the_lowest_empty_state_percent": {"Th 5f": 97, "Ca 3d": 2, "the rest": 1}}, "ground_state": {"method": "r²SCAN+rVV10", "program": "our DFT code", "energy_above_hull_meV_per_atom": 54, "magnetic_order": "none"}, "notes_on_the_results": {"notes": ["Part of Th 6d lies far down, among the s bands, which pull its lower mark down to −13.3 eV, and can pull its centre too, which comes out at −3.57 eV, so neither is given as a value."]}, "run_times": {"this_property": ["Our DFT code, r²SCAN+rVV10 single point with density of states, 2 runs (8 atoms, 5×5×5 k-mesh, 10×10×10 k-mesh for the density of states): 14 to 19 s each on 16 vCPUs.", "Of these, the runs added for the analysis of the shells (methods run: r²SCAN+rVV10) used 5.1 vCPU-minutes.", "Of these, the runs added for the analysis of the band edges (methods run: r²SCAN+rVV10) used 3.7 vCPU-minutes.", "A calculation may also rest on runs that weren't added for it."]}}